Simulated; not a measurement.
{"formula": "LaNiSi2", "space_group": "Cmcm", "property": "surface energy and work function", "of": {"face": "(0 0 1)", "termination": "LaNiSi2, with LaNiSi2 at 2.05 Å beneath it as cut"}, "method": {"name": "r²SCAN on a slab", "program": "dft", "known_error": "In our r²SCAN tests, work functions were 0.2 eV too low on average and up to 0.7 (37 faces of 16 crystals), and five elements' mean surface energies within 21% of measurement; compounds' are untested."}, "notes": ["The slab has no spin, so any moment that Ni would take up at the face is left out.", "The surface stress is rough: in our test on one face of a metal, it went from 0.8 to 1.9 N/m with the mesh and the thickness.", "The cut breaks 17.1 La–Si (3.13 to 3.15 Å), 11.4 La–Ni (3.19 Å), 5.7 Ni–Si (2.34 Å) and 2.8 Si–Si (2.46 Å) bonds per nm², for the two new faces together.", "The slab is bare and stoichiometric. A learned potential (PET-OMat) chose its cut and starting positions, from which r²SCAN relaxed it. A reconstruction may have been missed, and no other thickness was tried."], "structure": {"cell": {"a": 4.229, "b": 16.627, "c": 4.095}, "sites": [["La", "4c", 0, 0.108, 0.25], ["Ni", "4c", 0, 0.3177, 0.25], ["Si", "4c", 0, 0.4591, 0.25], ["Si", "4c", 0, 0.75, 0.25]], "relaxed_in": "r²SCAN", "starting_structure": "a calculated one from the Materials Project", "slab": {"atoms": 24, "thickness_A": 12.3, "surface_cell": {"a": 4.23, "b": 8.58, "gamma": 75.7}}}, "values": {"surface_energy_J_per_m2": 1.35, "work_function_eV": 3.73, "tensile_surface_stress_averaged_over_directions_N_per_m": 2.2, "outer_atoms_move_out_from_slab_middle_A": {"La": 0.09, "Ni": -0.1, "Si": -0.03}}, "ground_state": {"method": "r²SCAN", "program": "dft", "energy_above_hull_meV_per_atom": 0, "magnetic_order": "none"}, "run_times": {"this_property": ["The learned potential PET-OMat, first guess at the structure, which DFT may not use (8 atoms): 8 s on 4 vCPUs (Intel Xeon).", "The learned potential PET-OMat, screening and relaxations of candidate slabs, 4 runs (at most 112 atoms): from 19 s (1 face) to 2.7 min (13 faces) on 16 vCPUs, summing to 4.0 min.", "r²SCAN relaxation in a fixed cell, 4 runs (cell with vacuum): from 23 s (16 atoms, 81 k-points, 5 steps) to 45 s (32 atoms, 49 k-points, 6 steps) on 16 vCPUs (AMD EPYC), summing to 2.1 min.", "r²SCAN single point, 8 runs: from 21 s (8 atoms, 1,456 k-points) to 41 s (32 atoms, 100 k-points, cell with vacuum) on 16 vCPUs (AMD EPYC), summing to 3.8 min.", "Together these used 2.7 vCPU-hours.", "These runs were for 4 cuts of its faces together."]}}